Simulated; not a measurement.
{"formula": "Na2MnCl4", "space_group": "Cmmm", "property": "relaxed structure and formation energy", "method": {"name": "r²SCAN+U+rVV10 (U = 1.7 eV on Mn)", "program": "dft", "known_error": "On oxides and halides with a U in our tests, it missed measured formation enthalpies by 0.03 eV per atom and volumes by 2% on average. Its competing phases and elements may have used any of our builds. Put on one zero, their energies agreed within 0.13 meV per atom in nine of ten, but about one magnetic run in fifty ended in another state."}, "notes": ["A learned potential took the relaxation's first steps, and DFT finished it. No distortion of lower symmetry was looked for, except any that an order of spins or orbitals brings, so the crystal may be unstable against one.", "The hull is built from a list of measured and predicted phases of these elements, in the same method. Most of those were relaxed by a learned potential and then loosely by DFT, which in a few left the potential's cell as it was.", "The energies of the metals with a U, and of O₂, F₂ and Cl₂, each have a shift that is fitted to measured formation enthalpies.", "A label such as Cl1 counts that element's sites, in the structure's order.", "The formation energy is relative to bcc Na, Mn's fitted energy and Cl₂'s fitted energy.", "Its gap is called direct or indirect in the zone of the magnetic cell, which is twice as large as the crystal's primitive cell and folds its bands.", "In our tests on five chlorides and bromides, the gap in r²SCAN with a U was up to 1.5 eV too narrow.", "r²SCAN+U+rVV10 can choose the wrong magnetic order, or give one to a crystal that really has none."], "caution": "Some of these results are doubtful; see the notes after them.", "values": {"formation_energy_eV_per_atom": -1.896, "energy_above_hull_meV_per_atom": 2, "band_gap_eV": 4.37, "gap_is_direct": true, "least_direct_gap_eV": 4.37, "density_g_per_cm3": 2.44, "volume_Å3_per_atom": 23.61, "magnetic_order": "antiferromagnetic", "kind_of_order_is_decided_in_this_method": false, "net_moment_μB_per_formula_unit": 0.0, "dimensions_of_bonding": 3, "is_polar": false, "nearest_neighbours_Å": {"Mn–Cl": 2.54, "Na–Cl": 2.75}, "neighbours": {"Na": "6 Cl (4 at 2.75 and 2 at 2.76 Å) [NaCl₆ octahedron, angles 82 to 98°]", "Mn": "6 Cl (2 at 2.54 and 4 at 2.58 Å) [MnCl₆ octahedron, angles 85 to 95°]", "Cl1": "2 Mn at 2.58 Å and 2 Na at 2.76 Å", "Cl2": "1 Mn at 2.54 Å and 4 Na at 2.75 Å"}, "shortest_distances_of_other_pairs_Å": {"Na–Na": 3.8, "Mn–Mn": 3.8, "Na–Mn": 3.89}, "lowest_mixture_of_other_formulas": [{"formula": "Na6MnCl8", "space_group": "Fm-3m", "share_of_atoms": 0.714, "formation_energy_eV_per_atom": -2.003, "structure_is_from": "the Materials Project"}, {"formula": "MnCl2", "space_group": "R-3m", "share_of_atoms": 0.286, "formation_energy_eV_per_atom": -1.635, "structure_is_from": "the Materials Project"}], "energy_above_that_mixture_meV_per_atom": 2}, "measured": ["Measured on Na2MnCl4 (Sr2PbO4 type, Pbam): density 2.54 g/cm³ (single crystal, X-ray density).", "Measured on Na2MnCl4 (Sr2PbO4 type, Pbam): density 2.53 g/cm³ (single crystal, flotation in toluene).", "Measured on Na2MnCl4 (Pbam): volume 22.66 Å³/atom (diffraction)."], "structure": {"cell": {"a": 7.898, "b": 11.019, "c": 3.798}, "sites": [["Na", "4e", 0.25, 0.25, 0], ["Mn", "2c", 0.5, 0, 0.5], ["Cl", "4g", 0.2795, 0, 0], ["Cl", "4j", 0, 0.2695, 0.5]], "relaxed_in": "r²SCAN+U+rVV10 (U = 1.7 eV on Mn)", "before_relaxation": {"source": "a calculated one from the Alexandria database", "space_group": "Cmmm", "cell": {"a": 8.142, "b": 11.235, "c": 3.851}, "sites": [["Na", "4e", 0.25, 0.25, 0], ["Mn", "2c", 0.5, 0, 0.5], ["Cl", "4g", 0.2874, 0, 0], ["Cl", "4j", 0, 0.2741, 0.5]]}}, "notes_on_the_results": {"notes": ["Through its 6 Cl, Na shares edges with 4 Na and 4 Mn, and corners with 6 Na (Na–Cl–Na 170 to 171°). Through its 6 Cl, Mn shares edges with 8 Na and 2 Mn.", "Another structure of this formula, a measured one (COD 2106200) in space group Pbam, lies 1 meV per atom above the crystal, which counts as a tie, and its volume is about 6% smaller.", "The relaxed crystal is itself among the listed phases, one from Alexandria.", "The magnetic order is undecided, since the lowest states are too close to rank with confidence.", "Occupations of the d shells' natural orbitals, out of 1 for each spin, with U = 1.7 eV on Mn: Mn, majority 1.00 × 5 and minority 0.10, 0.09, 0.02 × 3."]}, "run_times": {"relaxation_and_ground_state": ["The learned potential PET-OMat, first guess at the structure, which DFT may not use (7 atoms): 11 s on 4 vCPUs (AMD EPYC).", "r²SCAN+U+rVV10 single point, 11 runs (spin-polarised): from 7 s (7 atoms, 48 k-points, light settings) to 20 s (7 atoms, 240 k-points) on 4 vCPUs (Intel Xeon), summing to 2.0 min.", "r²SCAN+U+rVV10 single point, 2 runs (spin-polarised): 8 s (28 atoms, 12 k-points, light settings) and 15 s (14 atoms, 120 k-points) on 16 vCPUs (Intel Xeon).", "r²SCAN+U+rVV10 relaxation (7 atoms, 54 k-points, spin-polarised, 5 steps): 18 s on 4 vCPUs (Intel Xeon).", "r²SCAN+U+rVV10 single point with band energies, 2 runs (14 atoms, 120 k-points, spin-polarised): 6 s (bands at 30 k-points) and 24 s (bands at 70 k-points) on 16 vCPUs.", "Together these used 24 vCPU-minutes."]}}